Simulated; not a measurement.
{"formula": "SrAuZn3", "space_group": "I4mm", "property": "relaxed structure and formation energy", "method": {"name": "r²SCAN", "program": "dft", "known_error": "On alloys and other crystals with few anions or none in our tests, it missed measured formation enthalpies by 0.05 eV per atom and volumes by 1.5% on average. Its competing phases and elements may have used any of our builds. Put on one zero, their energies agreed within 0.13 meV per atom in nine of ten, but about one magnetic run in fifty ended in another state."}, "notes": ["The values with spin–orbit coupling rest on a further run, with no atom moved. All the others leave it out.", "The hull is built from a list of measured and predicted phases of these elements, in the same method. Most of those were relaxed by a learned potential and then loosely by DFT, which in a few left the potential's cell as it was.", "In our tests the cohesive energies of 22 transition metals missed by 0.4 eV per atom on average, and a compound carries its elements' errors in proportion.", "The states at the Fermi level are averaged over about 0.1 eV.", "A label such as Zn1 counts that element's sites, in the structure's order.", "The formation energy is relative to fcc Sr (ferromagnetic in r²SCAN, unlike the real metal; the moments lower that metal by about 8 meV per Sr atom), fcc Au and hcp Zn.", "Our list of phases has no other structure of this formula, so none was compared."], "structure": {"cell": {"a": 4.332, "c": 10.983}, "sites": [["Sr", "2a", 0, 0, 0], ["Au", "2a", 0, 0, 0.3855], ["Zn", "2a", 0, 0, 0.6227], ["Zn", "4b", 0, 0.5, 0.2479]], "relaxed_in": "r²SCAN", "before_relaxation": {"source": "a calculated one from the Alexandria database", "space_group": "I4mm", "cell": {"a": 4.311, "c": 11.481}, "sites": [["Sr", "2a", 0, 0, 0], ["Au", "2a", 0, 0, 0.3889], ["Zn", "2a", 0, 0, 0.6193], ["Zn", "4b", 0, 0.5, 0.2483]]}}, "values": {"formation_energy_eV_per_atom": -0.406, "energy_above_hull_meV_per_atom": 33, "cohesive_energy_eV_per_atom": 2.33, "band_gap_eV": 0.0, "states_at_fermi_level_per_eV_per_atom": 0.5, "unenhanced_sommerfeld_coefficient_mJ_per_K2_per_mol_of_atoms": 1.18, "density_g_per_cm3": 7.75, "volume_Å3_per_atom": 20.61, "magnetic_order": "none", "formation_energy_with_spin_orbit_eV_per_atom": -0.414, "band_gap_with_spin_orbit_eV": 0.0, "states_at_fermi_level_with_spin_orbit_per_eV_per_atom": 0.5, "dimensions_of_bonding": 3, "is_polar": true, "nearest_neighbours_Å": {"Zn–Zn": 2.57, "Au–Zn": 2.61, "Sr–Au": 3.31}, "neighbours": {"Sr": "4 Au at 3.31 Å and 12 Zn (4 at 3.35, 4 at 3.48 and 4 at 3.52 Å)", "Au": "5 Zn (1 at 2.61 and 4 at 2.64 Å) and 4 Sr at 3.31 Å", "Zn1": "4 Zn at 2.57 Å, 1 Au at 2.61 Å and 4 Sr at 3.35 Å", "Zn2": "6 Zn (2 at 2.57 and 4 at 3.06 Å), 2 Au at 2.64 Å and 4 Sr (2 at 3.48 and 2 at 3.52 Å) [distorted cuboctahedron]"}, "lowest_mixture_of_other_formulas": [{"formula": "Sr4Zn51", "space_group": "R-3", "share_of_atoms": 0.431, "formation_energy_eV_per_atom": -0.219, "structure_is_from": "the Materials Project"}, {"formula": "Sr3Au4Zn4", "space_group": "Immm", "share_of_atoms": 0.345, "formation_energy_eV_per_atom": -0.598, "structure_is_from": "OQMD"}, {"formula": "SrAuZn", "space_group": "P-6m2", "share_of_atoms": 0.224, "formation_energy_eV_per_atom": -0.617, "structure_is_from": "Alexandria"}], "energy_above_that_mixture_meV_per_atom": 33}, "notes_on_the_results": {"notes": ["DFT reaches this structure both by itself and after a learned potential has taken the relaxation's first steps. No distortion of lower symmetry was looked for, except any that an order of spins or orbitals brings, so the crystal may be unstable against one.", "The relaxed crystal is itself among the listed phases, one from Alexandria.", "No lower state came from starting with parallel spins."]}, "run_times": {"relaxation_and_ground_state": ["The learned potential PET-MAD, first guess at the structure, which DFT may not use (5 atoms): 11 s on 4 vCPUs (Intel Xeon).", "r²SCAN single point, 6 runs (5 atoms): from 9 s (100 k-points, spin-polarised) to 14 s (288 k-points, spin-polarised, light settings) on 4 vCPUs (AMD EPYC), summing to 67 s.", "r²SCAN relaxation, 2 runs (5 atoms): 10 s (147 k-points, 4 steps) and 19 s (400 k-points, 5 steps) on 4 vCPUs (AMD EPYC).", "r²SCAN single point with band energies (5 atoms, 512 k-points, bands at 184 k-points): 20 s on 4 vCPUs (AMD EPYC).", "r²SCAN single point with density of states (5 atoms, 243 k-points, 1,944-point k-mesh for the density of states): 17 s on 4 vCPUs (AMD EPYC).", "r²SCAN+SOC single point with density of states (5 atoms, 243 k-points, 1,944-point k-mesh for the density of states): 15 s on 16 vCPUs (AMD EPYC).", "Together these used 14 vCPU-minutes."]}}